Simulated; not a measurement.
{"formula": "Li10AuN3", "space_group": "P-6m2", "property": "electric field gradients and quadrupole couplings", "method": {"name": "r²SCAN", "program": "dft", "known_error": "These runs use's own PAW data, which differ from the ground state's."}, "notes": ["The gradients are for atoms at rest. Vzz is the tensor's principal value of largest size. A coupling is the size of eQVzz/h, for the isotope's tabulated quadrupole moment Q (Stone, IAEA, INDC(NDS)-0833, 2021). A site's number counts its element's sites in the structure's order.", "Spin–orbit coupling is left out, which can move the gradients at and beside Au. In our tests it moved some heavy elements' by next to nothing, and Bi's in Bi₂Se₃ by over half.", "The remaining notes are on the crystal's structure and ground state.", "With spin–orbit coupling a gap in r²SCAN is usually too narrow, so it needn't be nearer the real one than the gap without."], "caution": "The crystal's structure or ground state is in some doubt; see the notes after the results.", "values": {"sites": {"Li1": {"Vzz_1e21_V_per_m2": 0.35, "asymmetry": 0.0, "isotope": "7Li", "quadrupole_coupling_size_MHz": 0.341, "highest_NQR_line_MHz": 0.17}, "Li2": {"Vzz_1e21_V_per_m2": -0.33, "asymmetry": 0.29, "isotope": "7Li", "quadrupole_coupling_size_MHz": 0.318, "highest_NQR_line_MHz": 0.161}, "Li3": {"Vzz_1e21_V_per_m2": -0.62, "asymmetry": 0.06, "isotope": "7Li", "quadrupole_coupling_size_MHz": 0.598, "highest_NQR_line_MHz": 0.299}, "Li4": {"Vzz_1e21_V_per_m2": -0.64, "asymmetry": 0.04, "isotope": "7Li", "quadrupole_coupling_size_MHz": 0.615, "highest_NQR_line_MHz": 0.308}, "Au": {"Vzz_1e21_V_per_m2": 2.16, "asymmetry": 0.0, "Vzz_axis": "along c", "isotope": "197Au", "quadrupole_coupling_size_MHz": 28.6, "highest_NQR_line_MHz": 14.3}, "N": {"Vzz_1e21_V_per_m2": -1.41, "asymmetry": 0.4, "isotope": "14N", "quadrupole_coupling_size_MHz": 0.697, "highest_NQR_line_MHz": 0.591}}}, "structure": {"cell": {"a": 7.305, "c": 3.822}, "sites": [["Li", "1a", 0, 0, 0], ["Li", "3j", 0.1667, 0.8333, 0], ["Li", "3j", 0.5519, 0.4481, 0], ["Li", "3k", 0.8411, 0.1589, 0.5], ["Au", "1d", "1/3", "2/3", 0.5], ["N", "3j", 0.8422, 0.1578, 0]], "relaxed_in": "r²SCAN", "starting_structure": "a calculated one, made by putting other elements into a structure from the Materials Project or the Crystallography Open Database and relaxing it with the learned potential PET-OMat"}, "ground_state": {"method": "r²SCAN", "program": "dft", "energy_above_hull_meV_per_atom": 8, "magnetic_order": "none"}, "notes_on_the_results": {"notes": ["By Löwdin's projections in the DFT code, Au's d orbitals hold 9.91 electrons, and dxy + dx²−y² − (dxz + dyz)/2 − dz² is +0.01, with z along the axis of Vzz. These counts move charge from anions to cations, so they compare only between sites with like neighbours, and to about 0.03 electron. A positive imbalance makes Vzz more positive, but uneven p orbitals, which aren't counted, often outweigh it.", "The gradient at Au is less sure than the known error says. Those of linear gold(I) were 11 to 38% too small, and those of square-planar gold(III) up to 1.9 mm/s off, most of all where the measured one is near zero.", "The remaining notes are on the crystal's structure and ground state.", "In r²SCAN, a gap as narrow as this crystal's is often half the real one, or less."]}, "run_times": {"this_property": ["r²SCAN single point with electric field gradients (14 atoms, 250 k-points): 17 s on 4 vCPUs (Intel Xeon).", "r²SCAN single point (14 atoms, 250 k-points): 10 s on 4 vCPUs (Intel Xeon).", "Together these used 1.8 vCPU-minutes."]}}